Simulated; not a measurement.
{"formula": "Tb2Al3Si2", "space_group": "C2/m", "property": "surface energy and work function", "of": {"face": "(1 1 -2)", "termination": "Si, with Tb2Al3 at 0.48 Å beneath it as cut"}, "method": {"name": "r²SCAN on a slab", "program": "our DFT code", "known_error": "In our r²SCAN tests, work functions were 0.2 eV too low on average and up to 0.7 (37 faces of 16 crystals), and five elements' mean surface energies within 21% of measurement; compounds' are untested."}, "notes": ["The surface stress is rough: in our test on one face of a metal, it went from 0.8 to 1.9 N/m with the mesh and the thickness.", "The cut breaks 15.2 Tb–Al (3.02 to 3.54 Å), 7.6 Al–Si (2.61 to 2.71 Å), 7.6 Tb–Si (2.98 to 3.00 Å), 5.7 Al–Al (2.77 to 3.07 Å) and 3.8 Tb–Tb (3.71 to 3.77 Å) bonds per nm², for the two new faces together.", "The slab is bare and stoichiometric. A learned potential (PET-OMat) chose its cut and starting positions, from which r²SCAN relaxed it. A reconstruction may have been missed, and no other thickness was tried.", "The remaining notes are on the crystal's structure and ground state.", "Tb is calculated as trivalent, with its 4f electrons held in the core, so their moment and levels are left out. Its PAW file is pslibrary's, regenerated with an added f projector that was set by agreement with VASP."], "structure": {"cell": {"a": 10.18, "b": 4.047, "c": 6.609, "beta": 101.15}, "sites": [["Tb", "4i", 0.3799, 0, 0.6779], ["Al", "2a", 0, 0, 0], ["Al", "4i", 0.3066, 0, 0.132], ["Si", "4i", 0.092, 0, 0.6412]], "relaxed_in": "r²SCAN", "starting_structure": "a measured one from the Crystallography Open Database", "slab": {"atoms": 35, "thickness_A": 12.7, "surface_cell": {"a": 5.48, "b": 9.67, "gamma": 82.3}}}, "values": {"surface_energy_J_per_m2": 1.13, "work_function_eV": 3.82, "tensile_surface_stress_averaged_over_directions_N_per_m": 0.7, "outer_atoms_move_out_from_slab_middle_A": {"Si": 0.05}}, "ground_state": {"method": "r²SCAN", "program": "our DFT code", "energy_above_hull_meV_per_atom": 4, "magnetic_order_without_4f_moments": "none"}, "run_times": {"this_property": ["The learned potential PET-OMat, first guess at the structure, which DFT may not use (7 atoms): 6 s on 4 vCPUs (AMD EPYC).", "The learned potential PET-OMat, screening and relaxations of candidate slabs, 3 runs (at most 112 atoms): from 23 s (1 face) to 97 s (15 faces) on 16 vCPUs (AMD EPYC), summing to 2.4 min.", "Our DFT code, r²SCAN relaxation in a fixed cell, 4 runs (cell with vacuum): from 29 s (14 atoms, 81 k-points, 5 steps) to 73 s (35 atoms, 28 k-points, 5 steps) on 16 vCPUs (Intel Xeon), summing to 4.0 min.", "Our DFT code, r²SCAN single point, 8 runs: from 19 s (7 atoms, 1,960 k-points) to 1.9 min (42 atoms, 54 k-points, cell with vacuum) on 16 vCPUs (Intel Xeon), summing to 6.8 min.", "Together these used 3.5 vCPU-hours.", "These runs were for 4 cuts of its faces together."]}}